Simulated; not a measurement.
{"formula": "AgZnFeF6", "space_group": "P-31c", "property": "magnetocrystalline anisotropy and orbital moments", "method": {"name": "r²SCAN with spin–orbit coupling, in the projected form, by second variation", "program": "dft", "known_error": "On insulators with first-row d³ or high-spin d⁵ ions in our tests, it missed the measured anisotropy by up to 0.35 meV per magnetic atom. On eight of those in the DFT code, second variation missed by up to 0.13 meV, which was half of that crystal's measured value, and gave the wrong sign for one with a tiny anisotropy. r²SCAN has no unique form for spins that can tilt. On 60 random magnets with small cells, in the DFT code but with older PAW data and coarser k-meshes, the spin–orbit part in its multicollinear form, which we trust less, differed from the projected form's by a median of 21%, and had the other sign for 6. In the projected form, second variation came within 10% of self-consistent runs for 56 of the 58 of those that had both."}, "notes": ["These values belong to the calculated collinear order, which may well not be the real one, and another order would have others.", "The anisotropy is for 0 K, and includes the dipolar energy. We haven't tested the orbital moments against measurements.", "The remaining notes are on the crystal's structure and ground state.", "In our tests on five chlorides and bromides, the gap in r²SCAN with a U was up to 1.5 eV too narrow. We have tested no fluoride, whose gap may be several eV too narrow.", "r²SCAN+U can choose the wrong magnetic order, or give one to a crystal that really has none."], "caution": "Some of these results are doubtful; see the notes after them.", "structure": {"cell": {"a": 5.319, "c": 10.102}, "sites": [["Ag", "2b", 0, 0, 0], ["Zn", "2c", "1/3", "2/3", 0.25], ["Fe", "2d", "2/3", "1/3", 0.25], ["F", "12i", 0.0119, 0.3786, 0.6441]], "relaxed_in": "r²SCAN+U (U = 2.5 eV on Fe)", "starting_structure": "a calculated one from the Alexandria database"}, "values": {"anisotropy_constant_MJ_per_m3": 0.017, "anisotropy_energy_meV_per_magnetic_atom": 0.013, "easy_axis": "[1 0 0.01]", "hard_axis": "[120]", "direction_is_clear_of_the_known_error": false, "orbital_moments_μB": {"spins along [1 0 0.01]": {"Fe": 0.012}, "spins along [−0.05 0 1]": {"Fe": 0.013}}}, "ground_state": {"method": "r²SCAN+U", "program": "dft", "energy_above_hull_meV_per_atom": 31, "magnetic_order": "antiferromagnetic"}, "notes_on_the_results": {"notes": ["In the calculated order, spins are opposed in 2/3 of the Fe–Fe pairs at 5.32 Å and in 2/3 at 5.91 Å. The real crystal's pattern can be another.", "Spin–orbit coupling is added to the collinear state by second variation. In r²SCAN the spin moments within atomic spheres are Fe ±4.01, F ±0.10 μB. This calculation leaves out the U, so its moments and gap differ from the ground state's. Without spin–orbit coupling, and on a rough k-mesh, the gap is about 1.4 eV.", "The easiest direction comes out as [1 0 0.01]. Spins along [−0.05 0 1] cost 0.0131 meV per magnetic atom more, and along [120], the hardest, 0.0331. The barrier between the first two is K = 0.0170 MJ/m³. K is less than semilocal functionals usually miss by in an insulator, so which direction is easier isn't settled. The order has less symmetry than the crystal, and this is for the domain whose spins are reversed by the shortest step along [110] and kept by that along a.", "In meV per magnetic atom, the energy along [−0.05 0 1] less that along [1 0 0.01] is made of −0.0040 from spin–orbit coupling in second variation and +0.0172 from the dipolar fields between the atoms (without a sample's shape). Half the change in each element's spin–orbit energy is Ag +0.0125, Zn +0.0034, Fe −0.0079, F −0.0125. That splits what two elements cause together equally between them, and would add up to the first part if second order were exact.", "Orbital moments are means over a site's atoms, projected on orthogonalised (Löwdin) atomic orbitals, in second variation, and positive where parallel to the atom's spin.", "The elements' parts nearly cancel, so second variation may be far off a self-consistent result.", "The dipolar part is summed over the spin density of the run without spin–orbit coupling. It leaves out each atom's field on itself, taking an atom to be all the points that lie nearest to it. With touching spheres as the atoms, it would be +0.0128 meV per magnetic atom, in place of +0.0172.", "In its projected form, r²SCAN sees the spin density only along the direction that is being tested, so a tilt of the spins away from that direction has no exchange field.", "The finest k-mesh has 192 points, with a smearing of 0.05 eV. The directions are compared by their free energies at that smearing. The PAW data and the cutoff, of 627 eV, are the defaults of the DFT code."]}, "run_times": {"this_property": ["r²SCAN single point (36 atoms, 24 k-points, spin-polarised): 14 s on 8 vCPUs (Intel Xeon).", "NumPy and SciPy, dipolar sum over the spin density: 16 s on 8 vCPUs (Intel Xeon).", "r²SCAN single point with force-theorem magnetic anisotropy, continued from the converged state, 2 runs (36 atoms, 24 k-points, spin-polarised): 79 s and 4.1 min (192-point k-mesh for the non-self-consistent bands) on 8 vCPUs (Intel Xeon).", "Together these used 47 vCPU-minutes."]}}